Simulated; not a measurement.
{"formula": "CuMg2Nb2O8", "space_group": "C2/c", "property": "a calculation that gave no result", "of": {"calculation": "magnetocrystalline anisotropy", "settings": {"functional": "r2SCAN", "self-consistent": false}}, "method": {"name": "magnetocrystalline anisotropy, for the crystal as relaxed in r²SCAN+U (U = 3 eV on Cu)", "program": "dft"}, "notes": ["The remaining notes are on the crystal's structure and ground state.", "In our tests on ten oxides and oxychlorides of divalent Cu, the gap in r²SCAN with a U missed measured ones by 0.4 eV on average, and was from 1.0 too narrow to 0.4 too wide.", "r²SCAN+U can choose the wrong magnetic order, or give one to a crystal that really has none."], "caution": "The crystal's structure or ground state is in some doubt; see the notes after the results.", "structure": {"cell": {"a": 18.893, "b": 5.988, "c": 5.094, "beta": 90.99}, "sites": [["Cu", "4e", 0, 0.1514, 0.25], ["Mg", "8f", 0.2292, 0.1402, 0.2466], ["Nb", "8f", 0.1153, 0.3324, 0.7345], ["O", "8f", 0.0574, 0.1325, 0.5632], ["O", "8f", 0.0716, 0.3895, 0.0683], ["O", "8f", 0.1878, 0.3971, 0.4517], ["O", "8f", 0.1902, 0.145, 0.8793]], "relaxed_in": "r²SCAN+U (U = 3 eV on Cu)", "starting_structure": "a calculated one from the Alexandria database"}, "ground_state": {"method": "r²SCAN+U", "program": "dft", "energy_above_hull_meV_per_atom": 53, "magnetic_order": "ferromagnetic", "kind_of_order_is_decided_in_this_method": false}, "notes_on_the_results": {"notes": ["The anisotropy is not settled, since second variation couldn't be solved, and self-consistent runs alone aren't made for an order of so low a symmetry. The finest k-mesh has 60 points, with a smearing of 0.05 eV.", "The remaining notes are on the crystal's structure and ground state.", "The magnetic order is undecided, since the lowest states are too close to rank with confidence."]}, "run_times": {"this_calculation": ["r²SCAN single point with force-theorem magnetic anisotropy, stopped by an error (26 atoms, 36 k-points, spin-polarised): 41 s on 16 vCPUs (AMD EPYC).", "r²SCAN single point, 2 runs (26 atoms, spin-polarised): 21 s (36 k-points) and 25 s (60 k-points) on 16 vCPUs (AMD EPYC).", "pymatgen, Ewald sums of magnetic dipoles: 2 s on 4 vCPUs (AMD EPYC).", "Together these used 23 vCPU-minutes."]}}